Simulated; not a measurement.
{"material": "amorphous Hf₆₀Si₃₅Mg₅ oxide", "family": "amorphous high-κ oxides", "design": {"base": "Hf", "second": "Si", "second_percent": 35, "third": "Mg", "third_percent": 5, "fourth": null, "fourth_percent": 0, "nitrogen": 0}, "nominal_atomic_percent": {"Hf": 20.34, "Mg": 1.69, "O": 66.1, "Si": 11.86}, "method": "One cell of this glass, which learned potentials quenched from the melt and DFT then relaxed. One cell's values scatter about the glass's. Springs kept the hot anions from pairing. So fast a quench leaves more disorder than a real glass has, and the composition may really crystallise or unmix. VASP then calculated the cells in r²SCAN+rVV10 at one k-point, without spin. A cell counts as relaxed if no force is over 0.15 eV/Å. A learned potential proposes how the ions follow a strain or a field, and directions in which it slides are pinned. That can leave one cell's modulus a fifth too high. The moduli are Voigt's averages, an upper bound. Neighbours are counted within 1.32 times the cation's usual distance to its three nearest anions, and their means are over the cations. The mean bond length averages each kind of bond's median. The formation energy is from the elements' crystals and molecules, whose runs had their own cutoff and k-meshes, with no correction. The electrons' responses are plain r²SCAN's. The spectrum is of independent electrons on a finer mesh, with the empty bands raised by HSE06's shift. Tauc's line is fitted where α is 30,000 to 200,000 per cm, and no gap is given where it ends well below the cells' lowest transitions. The index is at 633 nm, from ε∞ in a finite field, with that spectrum's dispersion.", "check_against_measurements": {"summary": "Against measurements on dense films and bulk glasses of oxides and oxynitrides, this method's mean error, and its root-mean-square error in a change, were: density 1% low and 5% (45 cases); Young's modulus 18% low and 21% (29 cases); index 1% high and 3% (34 cases); dielectric constant κ 3% low and 37% (76 cases); Tauc gap 13% low and 23% (31 cases, and 1 with no value). Over amorphous materials of all sorts, they were 1% high and 2% for 50 bond lengths, and 1% high and 13% for 53 coordination numbers. No formation energy or thermal conductivity was compared.", "properties": {"density": {"bar": "met", "least_change_taken_as_resolved": "12%"}, "Young's modulus": {"bar": "missed, with an error in a change of 21% (23% among films), against a bar of 11% and 64% for predicting no change", "least_change_taken_as_resolved": "26%"}, "refractive index": {"bar": "missed, with an error in a change of 4.1% among films, against a bar of 3.5% and 19% for predicting no change", "least_change_taken_as_resolved": "7%"}, "dielectric constant κ": {"bar": "missed, with an error in a change of 37% (45% among films), against a bar of 15% and 90% for predicting no change", "least_change_taken_as_resolved": "57%"}, "Tauc gap": {"bar": "missed, with an error in a change of 23%, against a bar of 9% and 39% for predicting no change", "least_change_taken_as_resolved": "26%"}, "mean bond length": {"bar": "missed, with an error in a change of 2.7% among films, against a bar of 2% and 22% for predicting no change", "least_change_taken_as_resolved": "4%"}, "mean coordination number": {"bar": "missed, with an error in a change of 13% (15% among films), against a bar of 10% and 69% for predicting no change", "least_change_taken_as_resolved": "17%"}}}, "atoms_in_the_cell": {"Hf": 21, "Mg": 2, "O": 68, "Si": 12}, "density_g_per_cm3": 6.966, "youngs_modulus_gpa": 113.449, "mean_coordination": 5.514, "mean_bond_length_angstrom": 1.99, "formation_energy_ev_per_atom": -3.422, "static_dielectric_constant": 14.608, "refractive_index": 1.907, "tauc_gap_ev": 5.618, "bulk_modulus_gpa": 83.409, "shear_modulus_gpa": 44.549, "electronic_dielectric_constant": 3.551, "hse06_gap_between_levels_at_gamma_ev": 5.436, "failures": [], "structure_from_the_learned_potential": {"cubic_cell_side_angstrom": 10.802, "positions_angstrom": {"Hf": [[0.469, 4.586, 2.417], [8.669, 5.288, 8.437], [1.654, 7.692, 0.396], [10.089, 8.458, 8.098], [4.922, 2.712, 2.784], [4.071, 0.378, 6.361], [8.066, 5.541, 2.829], [9.583, 2.058, 9.866], [1.678, 2.363, 4.788], [0.629, 9.877, 5.788], [7.408, 0.045, 2.696], [4.298, 6.588, 2.258], [10.769, 0.828, 2.432], [2.93, 0.86, 10.752], [7.981, 10.574, 7.572], [9.798, 6.281, 5.578], [3.384, 4.241, 0.071], [9.606, 9.446, 0.411], [2.548, 9.784, 3.153], [5.129, 8.746, 9.513], [6.462, 0.868, 10.424]], "Mg": [[1.16, 5.086, 7.444], [10.256, 8.222, 3.22]], "O": [[10.312, 6.463, 7.73], [0.315, 6.013, 0.681], [0.183, 8.214, 9.908], [3.809, 9.849, 7.898], [3.02, 8.195, 9.613], [1.942, 0.305, 1.67], [2.625, 2.149, 9.111], [6.462, 10.106, 8.985], [1.095, 6.064, 5.713], [10.01, 10.355, 7.099], [1.378, 8.827, 7.454], [8.319, 7.284, 4.124], [1.775, 10.45, 9.577], [1.231, 8.744, 4.151], [10.375, 6.185, 3.354], [1.906, 0.742, 6.737], [1.723, 5.139, 9.32], [3.744, 2.345, 6.043], [8.213, 6.895, 9.544], [7.429, 5.622, 0.944], [7.784, 6.148, 6.744], [7.038, 3.71, 2.656], [7.265, 4.088, 8.936], [9.063, 9.714, 9.315], [6.487, 9.202, 3.312], [0.527, 8.807, 1.579], [0.114, 1.825, 8.49], [9.383, 4.096, 1.875], [8.792, 1.682, 2.704], [5.099, 3.911, 4.456], [7.749, 10.426, 0.736], [7.791, 2.618, 5.915], [4.733, 4.657, 9.555], [5.482, 3.901, 7.153], [4.565, 10.564, 10.611], [10.403, 2.378, 5.221], [6.171, 6.606, 3.176], [10.0, 4.2, 9.744], [5.711, 7.481, 8.09], [6.041, 1.253, 1.646], [10.309, 0.754, 0.434], [6.003, 7.693, 0.193], [2.903, 6.118, 0.809], [9.437, 10.046, 2.732], [6.123, 7.864, 5.564], [6.059, 0.735, 6.664], [8.066, 0.06, 5.404], [8.01, 8.566, 7.292], [3.227, 6.578, 3.896], [1.041, 0.407, 4.205], [0.593, 2.638, 2.901], [5.492, 2.18, 9.281], [4.47, 4.607, 1.85], [3.653, 10.132, 4.799], [3.39, 5.043, 6.087], [3.27, 1.955, 3.559], [8.59, 7.858, 1.161], [8.086, 1.315, 8.891], [10.181, 8.235, 5.749], [1.265, 3.743, 0.599], [3.283, 8.41, 1.845], [3.78, 2.445, 0.856], [1.53, 3.256, 6.829], [8.877, 4.573, 4.553], [6.199, 1.339, 4.052], [1.86, 4.38, 3.987], [9.686, 4.318, 6.837], [7.952, 2.489, 0.33]], "Si": [[7.525, 7.039, 0.218], [7.021, 1.278, 5.422], [2.427, 5.619, 4.906], [8.197, 2.931, 1.853], [6.768, 7.85, 4.092], [5.723, 3.674, 8.735], [2.403, 9.359, 8.604], [4.487, 3.811, 5.913], [6.846, 7.476, 6.969], [0.565, 4.829, 10.379], [9.21, 3.338, 5.604], [1.575, 2.002, 7.859]]}}, "structure_relaxed_by_dft": {"cubic_cell_side_angstrom": 10.757, "positions_angstrom": {"Hf": [[0.479, 4.57, 2.4], [8.645, 5.261, 8.403], [1.632, 7.697, 0.421], [10.06, 8.445, 8.067], [4.909, 2.719, 2.751], [4.075, 0.418, 6.395], [8.055, 5.553, 2.792], [9.521, 2.058, 9.834], [1.704, 2.367, 4.742], [0.658, 9.847, 5.75], [7.369, 0.035, 2.763], [4.314, 6.626, 2.174], [10.704, 0.811, 2.426], [2.907, 0.873, 10.707], [7.931, 10.513, 7.545], [9.741, 6.265, 5.54], [3.399, 4.246, 0.056], [9.509, 9.369, 0.44], [2.644, 9.887, 3.173], [5.077, 8.7, 9.5], [6.435, 0.842, 10.412]], "Mg": [[1.188, 5.101, 7.383], [10.28, 8.22, 3.299]], "O": [[10.26, 6.46, 7.676], [0.32, 5.993, 0.683], [0.176, 8.171, 9.865], [3.809, 9.815, 7.901], [2.989, 8.143, 9.574], [1.903, 0.314, 1.63], [2.614, 2.162, 9.066], [6.431, 10.027, 8.966], [1.091, 6.063, 5.651], [9.948, 10.31, 7.041], [1.376, 8.79, 7.415], [8.269, 7.254, 4.136], [1.756, 10.407, 9.544], [1.338, 8.765, 4.115], [10.33, 6.171, 3.332], [1.91, 0.745, 6.721], [1.735, 5.134, 9.259], [3.721, 2.37, 6.009], [8.102, 6.848, 9.503], [7.352, 5.51, 0.916], [7.731, 6.088, 6.722], [6.995, 3.697, 2.668], [7.303, 3.977, 8.875], [8.995, 9.65, 9.279], [6.396, 9.141, 3.296], [0.44, 8.766, 1.579], [0.098, 1.822, 8.452], [9.35, 4.076, 1.859], [8.751, 1.676, 2.703], [5.029, 3.931, 4.41], [7.685, 10.347, 0.781], [7.805, 2.571, 5.927], [4.782, 4.636, 9.516], [5.491, 3.884, 7.107], [4.538, 10.514, 10.6], [10.39, 2.357, 5.174], [6.153, 6.55, 3.158], [9.968, 4.192, 9.708], [5.67, 7.432, 8.091], [6.019, 1.25, 1.669], [10.223, 0.735, 0.433], [5.878, 7.589, 0.263], [2.895, 6.124, 0.781], [9.369, 9.99, 2.753], [6.061, 7.805, 5.557], [6.073, 0.727, 6.672], [7.994, 0.024, 5.264], [7.979, 8.509, 7.237], [3.25, 6.577, 3.837], [1.062, 0.421, 4.175], [0.61, 2.627, 2.862], [5.459, 2.128, 9.218], [4.457, 4.619, 1.818], [3.71, 10.096, 4.861], [3.381, 5.075, 6.078], [3.283, 1.809, 3.52], [8.479, 7.755, 1.187], [8.046, 1.271, 8.874], [10.171, 8.223, 5.628], [1.286, 3.725, 0.583], [3.248, 8.445, 1.831], [3.788, 2.446, 0.847], [1.522, 3.263, 6.782], [8.844, 4.549, 4.517], [6.14, 1.377, 4.058], [1.897, 4.368, 3.955], [9.671, 4.312, 6.797], [7.895, 2.462, 0.339]], "Si": [[7.419, 6.946, 0.226], [6.993, 1.276, 5.401], [2.445, 5.641, 4.86], [8.148, 2.925, 1.859], [6.712, 7.797, 4.087], [5.738, 3.623, 8.688], [2.391, 9.315, 8.573], [4.468, 3.836, 5.887], [6.798, 7.418, 6.957], [0.584, 4.819, 10.325], [9.198, 3.322, 5.572], [1.557, 2.016, 7.82]]}}, "run_times": ["melt and quench on the learned potential PET-MAD-S 1.6 (with VASP's single points, to correct its pressure), 6 runs (100 to 103 atoms): 5,166 to 7,482 s each on 4 vCPUs (AMD EPYC).", "r²SCAN+rVV10 relaxation in VASP, 6 runs (100 to 103 atoms): 341 to 962 s each on 16 vCPUs (AMD EPYC, Intel Xeon).", "r²SCAN response to a field in VASP, 4 runs (100 to 103 atoms): 939 to 3,522 s each on 16 vCPUs (AMD EPYC, Intel Xeon).", "r²SCAN+rVV10 force constants in VASP, 4 runs (100 to 103 atoms): 435 to 1,036 s each on 16 vCPUs (AMD EPYC, Intel Xeon).", "r²SCAN+rVV10 elastic constants in VASP, 6 runs (100 to 103 atoms): 742 to 2,308 s each on 16 vCPUs (AMD EPYC, Intel Xeon).", "HSE06 levels in VASP, 4 runs (100 to 103 atoms): 168 to 272 s each on 16 vCPUs (AMD EPYC).", "r²SCAN optical spectrum in VASP, 4 runs (100 to 103 atoms): 667 to 749 s each on 16 vCPUs (AMD EPYC, Intel Xeon)."]}